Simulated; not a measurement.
{"fragment": "NH2", "formula": "H2N", "covered_by": "Cl*, 10 in the cell, or 8.9 a nm²", "face": "Mo(110)", "about": "Part of a network of reactions for the thermal atomic layer deposition of Mo on itself. The slab was cut from the crystal at rev-vdW-DF2's lattice (a = 3.149 Å), and is 6.7 Å thick, with its lowest 50% of atoms held. In rev-vdW-DF2's tests of this slab with Cl, CO and an adatom, a finer k-mesh than the energies' moved an energy of adsorption by up to 0.03 eV (1.5%), a wider cell (where the site was the same) by 0.02 eV (0.8%), and more held layers by 0.02 eV (0.9%), where the percentages are of those energies' mean size. ", "method": "Plane-wave PAW DFT in our DFT code. rev-vdW-DF2 made the structures and vibrations, from starts that learned potentials proposed, and r²SCAN+rVV10, optB88-vdW and RPBE are single points on those structures. optB88-vdW is close kin to rev-vdW-DF2, so their agreement shows little. RPBE has no dispersion, so it binds large fragments too weakly, to the slab and to each other. A star marks what is adsorbed. Energies are electronic, with no zero-point energy unless they say so. PET-MAD ran with D3 dispersion. The slab is Mo64, with its lowest 32 atoms held, in a cell of 1.12 nm² by 22.5 Å, with a dipole correction. Its k-mesh is 2×2 shifted for structures and 3×3 for energies, which are extrapolated from a Gaussian smearing of 0.2 eV. Each energy had a search for lower electronic states. rev-vdW-DF2's also tested for a magnet, and the other methods have spin only where it found one. In a bond or a structure the slab's atoms are marked (s) and the layer's (l), and z is from the slab's highest atom under the layer alone. Atoms count as bonded within 1.22 times the sum of their covalent radii plus 0.1 Å, and hollows of different stacking aren't told apart. Wavenumbers are with the slab held still, so by the reduced mass the stretch of a bond to one of its atoms is too low, by up to about half where that atom is much the lighter. The layer is held still too, so the stretch of a heavy atom's bond to one of its light atoms can be several times too low. The layer's copies are spectators, and whatever the equation names is added to them. Every structure has that same count, which stay whole on the slab but are arranged anew, and its energy is taken against the layer alone, as its own search arranged it, which needn't be the lowest way. What is added can squeeze the spectators into the rest of a small cell, which can cost more than on a wide face at this coverage. Only a metal atom that is added, bare or in a complex, may bond to spectators, and not if one of its ligands is their like. Any other bond to one counts as another species, and so as another step. Whether such a layer would form, or last at a process's temperature, isn't tested here.", "the_layer_alone_in_rev-vdW-DF2": {"copies_by_their_bonds": {"Cl to 3 Mo": 10}}, "known_errors": ["Against 9 binding energies of H, O and small molecules on Ru, Rh and Ir, derived from measurements, the mean absolute error was 0.33 eV (29% of the mean size) in rev-vdW-DF2, 0.49 (43%) in r²SCAN+rVV10, 0.33 (29%) in optB88-vdW and 0.29 (25%) in RPBE. In rev-vdW-DF2, all of them were too strong. RPBE's error is mostly that of NH₃ and two alkanes, which it binds too weakly or not at all. In rev-vdW-DF2, 7 differences between them of over 0.2 eV (0.61 on average) were 25% off, and 100% had the right sign. So rev-vdW-DF2 missed our pass mark (0.2 eV and 25%, with differences under 50% off and 85% right in sign). Trends between faces are barely tested. No measured case had a halogen, a precursor or a large ligand, or was on Mo or a compound.", "That check is of clean faces. Among spectators only two values were checked, water's binding among O on Ru and CO's barrier to burning among O on Rh (with 0.44 of a layer, against the measured 0.5), and the mean absolute error was 0.18 eV (20% of the mean size) in rev-vdW-DF2, 0.33 (37%) in r²SCAN+rVV10, 0.18 (21%) in optB88-vdW and 0.27 (30%) in RPBE. These are too few for a pass.", "A lower arrangement may exist. A fragment that is no step's reactant has seldom had such a start.", "Of 161 random states and tops on covered faces, a search twice as long from another seed found one lower by over 0.1 eV for 29 (18%), by 1.12 eV at most, and only a higher one for 25. It found one for 1 of the 2 that had none.", "In 14 random cases with no spin in the narrower cells, VASP's r²SCAN+rVV10 gave the saddles' heights over their two ends within 0.008 eV of this program's on average (1.0% of their mean size), and 0.04 eV at worst."], "search": "The learned potential PET-MAD relaxed 56 starts, and then 32 changes to the lowest. Another learned potential relaxed the lowest again. DFT relaxed 5 of the proposed structures.", "reaction": "NH3(g) → NH2* + 0.5 H2(g)", "its_energy_eV": {"covered": {"rev-vdW-DF2": -0.14, "r²SCAN+rVV10": -0.05, "optB88-vdW": -0.18, "RPBE": 0.56, "range": "0.74 eV, 318% of their mean size (0.13 eV without RPBE)", "signs": "differ, but only by RPBE's"}, "clean": {"rev-vdW-DF2": -1.24, "r²SCAN+rVV10": -1.3, "optB88-vdW": -1.27, "RPBE": -0.73}}, "rise_from_the_clean_face_eV": {"rev-vdW-DF2": 1.1, "r²SCAN+rVV10": 1.25, "optB88-vdW": 1.09, "RPBE": 1.29, "range": "0.20 eV, 17% of their mean size (0.16 eV without RPBE)", "signs": "agree"}, "in_rev-vdW-DF2": {"bonded": "N to 2 Mo", "bonded_on_the_clean_face": "N to 2 Mo", "bonds_to_the_slab_Å": {"N1–Mo(s)": [2.11, 2.11]}, "own_bonds_Å": {"N1–H2": 1.03, "N1–H3": 1.03}, "bader_charge_e": -0.41, "bader_charges_e": {"N1": -1.18, "H2": 0.4, "H3": 0.38}, "work_function_eV": {"the_layer_alone": 4.63, "with_it": 4.89}, "wavenumbers_cm-1": "269 431 528 714 728 821 1502 3211 3338", "to_the_nearest_spectators_Å": ["H2–Cl(l) 2.18", "H3–Cl(l) 2.41", "N1–Cl(l) 2.93"], "structure_Å": "N1 0.00 0.00 1.48; H2 0.01 -0.81 2.12; H3 -0.12 0.86 2.04; Mo(s) -1.31 -0.15 -0.16; Mo(s) 1.37 -0.12 -0.12; Cl(l) -0.54 -2.92 2.21; Cl(l) -2.02 2.33 2.18; Cl(l) 2.73 1.06 1.73"}, "run_times": ["a search for a fragment's layers with the learned potential PET-MAD (80 atoms): 1,005 s on 16 vCPUs (AMD EPYC).", "anneals by molecular dynamics, and relaxations with a learned potential, and not DFT (74 atoms): 76 s on one shared H100.", "relaxations with a learned potential, and not DFT, 2 runs (74 to 77 atoms): 2 s each on one shared H100.", "rev-vdW-DF2 relaxation of a slab in our DFT code, 10 runs (74 to 77 atoms): 46 to 233 s each on 16 vCPUs (AMD EPYC).", "rev-vdW-DF2 single point on a slab in our DFT code, with a search for lower electronic states, 3 runs (74 to 77 atoms): 24 to 294 s each on 16 vCPUs (AMD EPYC).", "a search for a fragment's poses with the learned potential PET-MAD (67 atoms): 61 s on 16 vCPUs (AMD EPYC).", "a search for a fragment's poses among spectators with the learned potential PET-MAD (77 atoms): 185 s on 16 vCPUs (AMD EPYC).", "r²SCAN+rVV10 single point on a slab in our DFT code, with a search for lower electronic states, 2 runs (74 to 77 atoms): 142 to 260 s each on 16 vCPUs (AMD EPYC).", "optB88-vdW single point on a slab in our DFT code, with a search for lower electronic states, 2 runs (74 to 77 atoms): 40 to 49 s each on 16 vCPUs (AMD EPYC).", "RPBE single point on a slab in our DFT code, with a search for lower electronic states, 2 runs (74 to 77 atoms): 28 to 37 s each on 16 vCPUs (AMD EPYC).", "rev-vdW-DF2 force constants of an adsorbate by finite differences in our DFT code (77 atoms): 230 s on 16 vCPUs (AMD EPYC)."]}